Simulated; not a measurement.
{"formula": "Ti2GeC", "space_group": "P6_3/mmc", "property": "relaxed structure and ground state", "method": {"name": "PBE0", "program": "dft", "in_general": "The crystal is relaxed with density functional theory in a plane-wave PAW code, using PBE0, a hybrid functional with a quarter of exact exchange, with spin. DFT starts from a learned potential's guess (PET-MAD or PET-OMat) where that lies near the starting structure, and from the starting structure too where the guess goes far. A few collinear magnetic orders are tried wherever a moment survives, and the relaxation keeps the starting symmetry unless such an order lowers it. All this is at 0 K, for perfectly ordered crystals, without zero-point energy, spin–orbit coupling, a Hubbard U or long-range dispersion forces. Here r²SCAN relaxes each crystal first and searches its magnetic orders. PBE0 then relaxes it again on a coarser k-mesh, and its energy is corrected to the usual mesh by the change that r²SCAN shows between the two. In HSE06, where we tested it, that leaves an error of about 2 meV per atom in an insulator, and up to 20 in a metal. Where both functionals give a crystal no moments and a gap of over 0.15 eV, and r²SCAN shows that the coarser mesh displaces its structure, that is corrected in the same way."}, "notes": ["PBE0 began from r²SCAN's result, and ran on a coarser k-mesh. Its energy is corrected to the usual mesh by the change that r²SCAN shows between the two, which in a metal leaves it uncertain by 5 to 20 meV per atom."], "structure": {"cell": {"a": 3.051, "c": 12.965}, "sites": [["Ti", "4f", "1/3", "2/3", 0.5889], ["Ge", "2c", "1/3", "2/3", 0.25], ["C", "2a", 0, 0, 0]], "relaxed_in": "PBE0", "starting_structure": "a calculated one from the Materials Project", "before_relaxation": {"space_group": "P6_3/mmc", "cell": {"a": 3.087, "c": 12.916}, "sites": [["Ti", "4f", "1/3", "2/3", 0.5893], ["Ge", "2c", "1/3", "2/3", 0.25], ["C", "2a", 0, 0, 0]]}}, "values": {"volume_Å3_per_atom": 13.06, "density_g_per_cm3": 5.73, "band_gap_eV": 0.0, "magnetic_order": "none"}, "notes_on_the_results": {"notes": ["Relaxed Ti₂GeC: space group P6_3/mmc, 8 atoms in the primitive cell, 13.06 Å³ per atom, 5.73 g/cm³", "Neighbours: Ti has 3 C at 2.11 Å, 3 Ge at 2.73 Å and 9 Ti (3 at 2.90 and 6 at 3.05 Å). Ge has 6 Ti at 2.73 Å and 6 Ge at 3.05 Å [anticuboctahedron]. C has 6 Ti at 2.11 Å [CTi₆ octahedron].", "Formation energy: −0.904 eV per atom, from ω-Ti (space group P6/mmm; PBE0 puts this form 12 meV per atom lower than hcp Ti), Ge (space group Fd-3m) and graphite (space group P6_3/mmc).", "Magnetism: no moments. No lower state with moments came from a search in r²SCAN, or from a start with high spins in PBE0.", "r²SCAN had relaxed the crystal to 13.30 Å³ per atom.", "Band gap (PBE0): none, so it is a metal."]}, "run_times": {"this_calculation": ["r²SCAN single point, 7 runs (8 atoms): from 4 s (128 k-points, spin-polarised) to 9 s (1,024 k-points) on 4 vCPUs, summing to 46 s.", "r²SCAN relaxation, 2 runs (8 atoms): 7 s (432 k-points, 5 steps) and 10 s (1,024 k-points, 4 steps) on 4 vCPUs.", "PBE0 single point, 3 runs (8 atoms, 128 k-points): from 51 s to 4.0 min (spin-polarised) on 16 vCPUs, summing to 7.4 min.", "PBE0 relaxation (8 atoms, 128 k-points, 5 steps): 2.4 min on 16 vCPUs (AMD EPYC).", "Together these used 2.7 vCPU-hours."]}}